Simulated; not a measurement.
{"formula": "V4Ga2N", "space_group": "I4_1/amd", "property": "plasma frequency and Fermi velocity", "method": {"name": "r²SCAN", "program": "The DFT code and BoltzTraP2 26.3.1", "known_error": "In our tests on 28 metals, its plasma frequencies missed the measured ones by 13% in the median and were mostly too high, most of all in the magnets Fe and FeSn, at 1.7 and 2.6 times the measured."}, "notes": ["BoltzTraP2 interpolated the bands from 119 irreducible k-points. The sums over the Fermi surface are at 300 K, without spin–orbit coupling. The plasma frequency is Drude's, unscreened. All electrons are taken to have one mean free path λ, which isn't calculated. Correlations that make electrons heavier are left out.", "These are the figures of the magnetic order that is given, and can change much with that order.", "The remaining notes are on the crystal's structure and ground state.", "r²SCAN can give a metal moments that are too large, or that the real one lacks, and can choose the wrong order."], "caution": "The crystal's structure or ground state is in some doubt; see the notes after the results.", "structure": {"origin_choice": 2, "cell": {"a": 3.973, "c": 22.516}, "sites": [["V", "8e", 0, 0.25, 0.1207], ["V", "8e", 0, 0.25, 0.7869], ["Ga", "8e", 0, 0.25, 0.2931], ["N", "4a", 0, 0.75, 0.125]], "relaxed_in": "r²SCAN", "starting_structure": "a calculated one, made by putting other elements into a structure from the Materials Project or the Crystallography Open Database and relaxing it with the learned potential PET-OMat"}, "values": {"plasma_frequency_eV": 1.99, "rms_fermi_velocity_1e5_m_per_s": 2.09, "resistivity_times_mean_free_path_1e-16_ohm_m2": 28.3, "lowest_plasma_frequency_eV": 1.49, "highest_plasma_frequency_eV": 2.2, "resistivity_times_mean_free_path_along_best_axis_1e-16_ohm_m2": 23.4, "resistivity_times_mean_free_path_along_worst_axis_1e-16_ohm_m2": 49.1, "spin_polarisation_of_current_percent": -4}, "ground_state": {"method": "r²SCAN", "program": "dft", "energy_above_hull_meV_per_atom": 66, "magnetic_order": "ferrimagnetic"}, "notes_on_the_results": {"notes": ["The plasma frequency is 2.20 eV in the ab plane and 1.49 along c, with a root mean square of 1.99.", "The resistivity times λ is 23.4 × 10⁻¹⁶ Ω m² in the ab plane and 49.1 along c, with a harmonic mean of 28.3.", "The mean plasma frequency is 1.38 eV for the majority spin and 1.44 eV for the minority spin, which add in squares. In these sums the two spins have 0.16 and 0.28 states per eV and atom, with root-mean-square velocities of 2.37 and 1.90 × 10⁵ m/s. With one relaxation time, the current's spin polarisation is 4%, in favour of the minority spin.", "The remaining notes are on the crystal's structure and ground state.", "In its magnetic order, a distortion shifts atoms by up to 0.05 Å, which is averaged out in the structure that is given."]}, "run_times": {"this_property": ["r²SCAN single point with band energies, 3 runs (14 atoms, 675 k-points, spin-polarised): from 64 s (bands at 51 k-points) to 5.6 min (bands at 119 k-points) on 4 vCPUs, summing to 9.3 min.", "BoltzTraP2, band interpolation and Boltzmann transport, 2 runs (14 atoms, 17 bands): 6 s (51 irreducible k-points) and 7 s (119 irreducible k-points) on 4 vCPUs (Intel Xeon).", "Together these used 38 vCPU-minutes."]}}